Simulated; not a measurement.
{"formula": "KAsSe2", "space_group": "Cc", "property": "relaxed structure and ground state", "method": {"name": "r²SCAN0", "program": "dft", "in_general": "The crystal is relaxed with density functional theory in a plane-wave PAW code, using r²SCAN0, a hybrid of r²SCAN with a quarter of exact exchange, with spin. DFT starts from a learned potential's guess (PET-MAD or PET-OMat) where that lies near the starting structure, and from the starting structure too where the guess goes far. A few collinear magnetic orders are tried wherever a moment survives, and the relaxation keeps the starting symmetry unless such an order lowers it. All this is at 0 K, for perfectly ordered crystals, without zero-point energy, spin–orbit coupling, a Hubbard U or long-range dispersion forces. Here r²SCAN relaxes each crystal first and searches its magnetic orders. r²SCAN0 then relaxes it again on a coarser k-mesh, and its energy is corrected to the usual mesh by the change that r²SCAN shows between the two. In HSE06, where we tested it, that leaves an error of about 2 meV per atom in an insulator, and up to 20 in a metal. Where both functionals give a crystal no moments and a gap of over 0.15 eV, and r²SCAN shows that the coarser mesh displaces its structure, that is corrected in the same way.", "caveats": ["Here k is in the reciprocal axes of the conventional cell. r²SCAN0 is meant for wide gaps. In our tests, those that it put under 5 eV were 0.8 eV too wide on average.", "It is sometimes given in P1, a subgroup of this structure's Cc."]}, "values": {"volume_Å3_per_atom": 31.95, "density_g_per_cm3": 3.53, "formation_energy_eV_per_atom": -0.752, "band_gap_eV": 3.25, "least_direct_gap_eV": 3.31, "magnetic_order": "none"}, "structure": {"cell": {"a": 7.819, "b": 10.819, "c": 12.676, "beta": 107.55}, "sites": [["K", "4a", 0, 0.0151, 0], ["K", "4a", 0.063, 0.2747, 0.7599], ["As", "4a", 0.0137, 0.4258, 0.4421], ["As", "4a", 0.0733, 0.3514, 0.176], ["Se", "4a", 0.3071, 0.4902, 0.2111], ["Se", "4a", 0.3457, 0.2185, -0.0008], ["Se", "4a", 0.3528, 0.0459, 0.7468], ["Se", "4a", 0.3956, 0.1205, 0.4837]], "relaxed_in": "r²SCAN0", "starting_structure": "a calculated one from the Materials Project", "before_relaxation": {"space_group": "Cc", "cell": {"a": 7.836, "b": 10.796, "c": 12.763, "beta": 107.81}, "sites": [["K", "4a", 0, 0.014, 0], ["K", "4a", 0.0596, 0.2744, 0.7615], ["As", "4a", 0.0119, 0.4261, 0.4442], ["As", "4a", 0.0746, 0.3511, 0.1783], ["Se", "4a", 0.3071, 0.4932, 0.2112], ["Se", "4a", 0.3431, 0.2189, 0.0012], ["Se", "4a", 0.3488, 0.0459, 0.7471], ["Se", "4a", 0.3921, 0.1241, 0.4842]]}}, "measured": ["Measured at an unlisted temperature: a = 7.750 Å, b = 10.576 Å, c = 12.627 Å and β = 107.87° (Sheldrick and Häusler, Zeitschrift für anorganische und allgemeine Chemie 561, 139, 1988; COD 1540955). The relaxed volume is 3.8% larger. In the measured cell, the relaxed fractional coordinates put every atom within 0.11 Å of its measured place."], "notes_on_the_results": {"notes": ["Relaxed KAsSe₂: space group Cc, 16 atoms in the primitive cell, 31.95 Å³ per atom, 3.53 g/cm³", "Neighbours: K1 has 7 Se (6 at 3.43 to 3.55 and 1 at 4.02 Å) and 1 As at 3.70 Å [1 more As at 4.22 Å]. K2 has 7 Se at 3.23 to 3.65 Å and 1 As at 3.90 Å [1 more As at 4.07 Å]. As1 and As2 have 3 Se at 2.29 to 2.44 Å and 1 K at 3.70 to 3.90 Å. Se1 and Se2 have 1 As at 2.29 to 2.30 Å and 4 K at 3.23 to 3.52 Å. Se3 has 2 As at 2.43 and 2.44 Å (96° apart) and 3 K (1 at 3.34, 1 at 3.39 and 1 at 3.55 Å). Se4 has 2 As at 2.42 and 2.43 Å (101° apart) and 3 K (1 at 3.49, 1 at 3.65 and 1 at 4.02 Å).", "Formation energy: −0.752 eV per atom, from bcc K (space group Im-3m), grey As (space group R-3m) and trigonal Se (space group P3_121).", "Magnetism: no moments.", "r²SCAN had relaxed the crystal to 32.00 Å³ per atom.", "Band gap (r²SCAN0): 3.25 eV, indirect, from a point near k = (0, 0.4, 0) to a point near k = (0, 1, 0.17). The least direct gap is 3.31 eV, at a point near k = (0, 1, 0.17). On this structure r²SCAN's gap is 1.92 eV, and its least direct gap is 1.99 eV. Here k is in the reciprocal axes of the conventional cell. r²SCAN0 is meant for wide gaps. In our tests, those that it put under 5 eV were 0.8 eV too wide on average."]}, "run_times": {"this_calculation": ["The learned potential PET-MAD, first guess at the structure, which DFT may not use (16 atoms): 12 s on 4 vCPUs (Intel Xeon).", "r²SCAN single point, 2 runs (16 atoms): 21 s (24 k-points, spin-polarised) and 38 s (12 k-points) on 4 vCPUs.", "r²SCAN single point, 2 runs (16 atoms, 75 k-points): 10 to 11 s each on 16 vCPUs (AMD EPYC).", "r²SCAN relaxation (16 atoms, 24 k-points, 7 steps): 27 s on 16 vCPUs (Intel Xeon).", "r²SCAN0 relaxation (16 atoms, 12 k-points, 9 steps): 2.5 min on 16 vCPUs (Intel Xeon).", "r²SCAN single point with band energies, 2 runs (16 atoms, 24 k-points): 10 s (bands at 24 k-points) and 20 s (bands at 80 k-points) on 16 vCPUs (AMD EPYC).", "r²SCAN0 single point with band energies (16 atoms, 30 k-points, bands at 2 k-points): 74 s on 32 vCPUs (Intel Xeon).", "Together these used 1.7 vCPU-hours."]}}